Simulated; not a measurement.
{"formula": "Sr2IrAu3Sn4", "space_group": "P-4m2", "property": "relaxed structure and formation energy", "method": {"name": "r²SCAN", "program": "our DFT code", "known_error": "On alloys and other crystals with few anions or none in our tests, it missed measured formation enthalpies by 0.05 eV per atom and volumes by 1.5% on average. Its competing phases and elements may have used any of our builds. Put on one zero, their energies agreed within 0.13 meV per atom in nine of ten, but about one magnetic run in fifty ended in another state."}, "notes": ["A learned potential took the relaxation's first steps, and DFT finished it. No distortion of lower symmetry was looked for, except any that an order of spins or orbitals brings, so the crystal may be unstable against one.", "The values with spin–orbit coupling rest on a further run, with no atom moved. All the others leave it out.", "The hull is built from a list of measured and predicted phases of these elements, in the same method. Most of those were relaxed by a learned potential and then loosely by DFT, which in a few left the potential's cell as it was.", "In our tests the cohesive energies of 22 transition metals missed by 0.4 eV per atom on average, and a compound carries its elements' errors in proportion.", "The states at the Fermi level are averaged over about 0.1 eV.", "A label such as Au1 counts that element's sites, in the structure's order.", "The formation energy is relative to fcc Sr (ferromagnetic in r²SCAN, unlike the real metal; the moments lower that metal by about 8 meV per Sr atom), fcc Ir, fcc Au and grey Sn.", "Our list of phases has no other structure of this formula, so none was compared.", "r²SCAN puts grey tin, the reference for Sn, about 0.1 eV per atom too far below white tin, the metal (against the real difference in Mehl et al., arXiv:2010.07168). So a metal's formation energy can be about 0.1 eV too high for each Sn atom, as our fit to measured intermetallics also finds, with a wide scatter. That changes its energy above the hull only where elemental Sn is a competing phase."], "structure": {"cell": {"a": 4.668, "c": 11.219}, "sites": [["Sr", "2g", 0, 0.5, 0.2395], ["Ir", "1a", 0, 0, 0], ["Au", "1b", 0.5, 0.5, 0], ["Au", "2g", 0, 0.5, 0.6412], ["Sn", "1c", 0.5, 0.5, 0.5], ["Sn", "1d", 0, 0, 0.5], ["Sn", "2g", 0, 0.5, 0.8809]], "relaxed_in": "r²SCAN", "before_relaxation": {"source": "a calculated one from the Alexandria database", "space_group": "P-4m2", "cell": {"a": 4.737, "c": 11.236}, "sites": [["Sr", "2g", 0, 0.5, 0.2368], ["Ir", "1a", 0, 0, 0], ["Au", "1b", 0.5, 0.5, 0], ["Au", "2g", 0, 0.5, 0.642], ["Sn", "1c", 0.5, 0.5, 0.5], ["Sn", "1d", 0, 0, 0.5], ["Sn", "2g", 0, 0.5, 0.883]]}}, "values": {"formation_energy_eV_per_atom": -0.527, "energy_above_hull_meV_per_atom": 72, "cohesive_energy_eV_per_atom": 3.93, "band_gap_eV": 0.0, "states_at_fermi_level_per_eV_per_atom": 0.49, "unenhanced_sommerfeld_coefficient_mJ_per_K2_per_mol_of_atoms": 1.15, "density_g_per_cm3": 9.73, "volume_Å3_per_atom": 24.45, "magnetic_order": "none", "formation_energy_with_spin_orbit_eV_per_atom": -0.532, "band_gap_with_spin_orbit_eV": 0.0, "states_at_fermi_level_with_spin_orbit_per_eV_per_atom": 0.48, "dimensions_of_bonding": 3, "is_polar": false, "nearest_neighbours_Å": {"Au–Sn": 2.69, "Ir–Sn": 2.69, "Sr–Ir": 3.56}, "neighbours": {"Sr": "2 Ir at 3.56 Å, 6 Au at 3.56 Å and 8 Sn (4 at 3.57 and 4 at 3.74 Å) [1 more Sn at 4.02 Å]", "Ir": "4 Sn at 2.69 Å, 4 Au at 3.30 Å and 4 Sr at 3.56 Å", "Au1": "4 Sn at 2.69 Å, 4 Ir at 3.30 Å and 4 Sr at 3.56 Å", "Au2": "5 Sn (1 at 2.69 and 4 at 2.82 Å) and 4 Sr at 3.56 Å", "Sn1 and Sn2": "4 Au at 2.82 Å, 4 Sn at 3.30 Å and 4 Sr at 3.74 Å [distorted cuboctahedron]", "Sn3": "3 Au at 2.69 Å, 2 Ir at 2.69 Å and 4 Sr at 3.57 Å [1 more Sr at 4.02 Å]"}, "lowest_mixture_of_other_formulas": [{"formula": "IrSn2", "space_group": "Fm-3m", "share_of_atoms": 0.3, "formation_energy_eV_per_atom": -0.298, "structure_is_from": "the Materials Project"}, {"formula": "SrAuSn", "space_group": "Pnma", "share_of_atoms": 0.3, "formation_energy_eV_per_atom": -0.815, "structure_is_from": "the Materials Project"}, {"formula": "SrAu2Sn2", "space_group": "P4/nmm", "share_of_atoms": 0.25, "formation_energy_eV_per_atom": -0.585, "structure_is_from": "the Materials Project"}, {"formula": "SrAu2", "space_group": "Imma", "share_of_atoms": 0.15, "formation_energy_eV_per_atom": -0.793, "structure_is_from": "the Materials Project"}], "energy_above_that_mixture_meV_per_atom": 72}, "repeats": [{"of": "relaxation and ground state", "report": ["VASP relaxed Sr₂IrAu₃Sn₄ again in r²SCAN, from our DFT code's structure but with its own starting spins, with VASP's own PAW files and energies of the elements. Our DFT code's values are in brackets.", "It has space group P-4m2, with a = 4.653 Å (4.668 Å), c = 11.309 Å (11.219 Å), and no atom shifted by more than 0.021 Å within the cell.", "Formation energy: −0.524 eV per atom (−0.527).", "Volume: 24.49 Å³ per atom (24.45).", "Gap: 0.00 eV (0.00)."], "run_times": {"this_calculation": ["The learned potential PET-OMat, finite-difference Hessian to precondition DFT's relaxation, 2 runs (10 atoms): 12 to 13 s each on 4 vCPUs (AMD EPYC)."]}}], "notes_on_the_results": {"notes": ["No lower state came from starting with parallel or opposed spins."]}, "run_times": {"relaxation_and_ground_state": ["The learned potential PET-MAD, first guess at the structure, which DFT may not use (10 atoms): 18 s on 4 vCPUs (AMD EPYC).", "Our DFT code, r²SCAN single point, 8 runs: from 14 s (10 atoms, 128 k-points, light settings) to 80 s (20 atoms, 64 k-points, spin-polarised, light settings) on 4 vCPUs (Intel Xeon), summing to 5.4 min.", "Our DFT code, r²SCAN single point (20 atoms, 64 k-points, spin-polarised, light settings): 17 s on 16 vCPUs (AMD EPYC).", "Our DFT code, r²SCAN relaxation (10 atoms, 192 k-points, 5 steps): 10 s on 16 vCPUs (AMD EPYC).", "Our DFT code, r²SCAN single point with band energies (10 atoms, 196 k-points, bands at 101 k-points): 14 s on 16 vCPUs (AMD EPYC).", "Our DFT code, r²SCAN single point with density of states (10 atoms, 72 k-points, 576-point k-mesh for the density of states): 34 s on 4 vCPUs (Intel Xeon).", "Our DFT code, r²SCAN+SOC single point with density of states (10 atoms, 72 k-points, 576-point k-mesh for the density of states): 39 s on 16 vCPUs (Intel Xeon).", "Together these used 46 vCPU-minutes."]}}